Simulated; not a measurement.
{"formula": "Sc3Mg3Ag2", "space_group": "Pmmm", "property": "electric field gradients and quadrupole couplings", "method": {"name": "r²SCAN", "program": "dft", "known_error": "In our tests on 74 crystals, 83 quadrupole couplings of various elements lay typically 10% from the measured ones, and within 25% four times in five, though small ones can be far off."}, "notes": ["The gradients are for atoms at rest. Vzz is the tensor's principal value of largest size. A coupling is the size of eQVzz/h, for the isotope's tabulated quadrupole moment Q (Stone, IAEA, INDC(NDS)-0833, 2021). A site's number counts its element's sites in the structure's order."], "caution": "Some of these results are doubtful; see the notes after them.", "values": {"sites": {"Sc1": {"Vzz_1e21_V_per_m2": 2.11, "asymmetry": 0.08, "Vzz_axis": "along b", "isotope": "45Sc", "quadrupole_coupling_size_MHz": 11.2, "highest_NQR_line_MHz": 2.4}, "Sc2": {"Vzz_1e21_V_per_m2": -1.5, "asymmetry": 0.64, "Vzz_axis": "along c", "isotope": "45Sc", "quadrupole_coupling_size_MHz": 7.99, "highest_NQR_line_MHz": 1.64}, "Sc3": {"Vzz_1e21_V_per_m2": -1.96, "asymmetry": 0.13, "Vzz_axis": "along b", "isotope": "45Sc", "quadrupole_coupling_size_MHz": 10.4, "highest_NQR_line_MHz": 2.23}, "Mg1": {"Vzz_1e21_V_per_m2": 0.55, "asymmetry": 0.4, "isotope": "25Mg", "quadrupole_coupling_size_MHz": 2.64, "highest_NQR_line_MHz": 0.769}, "Mg2": {"Vzz_1e21_V_per_m2": -0.71, "asymmetry": 0.37, "isotope": "25Mg", "quadrupole_coupling_size_MHz": 3.42, "highest_NQR_line_MHz": 1.0}, "Ag": {"Vzz_1e21_V_per_m2": 4.59, "asymmetry": 0.74}}}, "structure": {"cell": {"a": 4.781, "b": 4.848, "c": 7.19}, "sites": [["Sc", "1a", 0, 0, 0], ["Sc", "1c", 0, 0, 0.5], ["Sc", "1f", 0.5, 0.5, 0], ["Mg", "1h", 0.5, 0.5, 0.5], ["Mg", "2r", 0, 0.5, 0.2587], ["Ag", "2s", 0.5, 0, 0.2437]], "relaxed_in": "r²SCAN", "starting_structure": "a calculated one from the Alexandria database"}, "ground_state": {"method": "r²SCAN", "program": "dft", "energy_above_hull_meV_per_atom": 30, "magnetic_order": "none"}, "notes_on_the_results": {"notes": ["At Mg1, Mg2 and Ag, a coarser mesh of k-points may change the gradient by up to a quarter, or by 0.04 × 10²¹ V/m² where it is small."]}, "run_times": {"this_property": ["r²SCAN single point with electric field gradients, 2 runs (8 atoms): 12 s (1,120 k-points) and 20 s (2,304 k-points) on 16 vCPUs (AMD EPYC)."]}}